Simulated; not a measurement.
{"formula": "CuZn", "space_group": "Pnma", "property": "relaxed structure and formation energy", "method": {"name": "r²SCAN", "program": "dft", "known_error": "On alloys and other crystals with few anions or none in our tests, it missed measured formation enthalpies by 0.05 eV per atom and volumes by 1.5% on average. Its competing phases and elements may have used any of our builds. Put on one zero, their energies agreed within 0.13 meV per atom in nine of ten, but about one magnetic run in fifty ended in another state."}, "notes": ["A learned potential took the relaxation's first steps, and DFT finished it. No distortion of lower symmetry was looked for, except any that an order of spins or orbitals brings, so the crystal may be unstable against one.", "The hull is built from a list of measured and predicted phases of these elements, in the same method. Most of those were relaxed by a learned potential and then loosely by DFT, which in a few left the potential's cell as it was.", "In our tests the cohesive energies of 22 transition metals missed by 0.4 eV per atom on average, and a compound carries its elements' errors in proportion.", "The states at the Fermi level are averaged over about 0.1 eV.", "The formation energy is relative to fcc Cu and hcp Zn."], "structure": {"cell": {"a": 4.583, "b": 4.223, "c": 5.144}, "sites": [["Cu", "4c", 0.0874, 0.25, 0.1261], ["Zn", "4c", 0.0953, 0.25, 0.6242]], "relaxed_in": "r²SCAN", "before_relaxation": {"source": "a calculated one from the Alexandria database", "space_group": "Pnma", "cell": {"a": 4.707, "b": 4.281, "c": 5.182}, "sites": [["Cu", "4c", 0.0892, 0.25, 0.126], ["Zn", "4c", 0.0985, 0.25, 0.624]]}}, "values": {"formation_energy_eV_per_atom": -0.101, "energy_above_hull_meV_per_atom": 9, "cohesive_energy_eV_per_atom": 2.78, "band_gap_eV": 0.0, "states_at_fermi_level_per_eV_per_atom": 0.28, "unenhanced_sommerfeld_coefficient_mJ_per_K2_per_mol_of_atoms": 0.67, "density_g_per_cm3": 8.6, "volume_Å3_per_atom": 12.45, "magnetic_order": "none", "dimensions_of_bonding": 3, "is_polar": false, "nearest_neighbours_Å": {"Cu–Zn": 2.56}, "neighbours": {"Cu": "8 Zn at 2.56 to 2.66 Å and 4 Cu (2 at 2.60 and 2 at 2.62 Å) [anticuboctahedron]", "Zn": "8 Cu at 2.56 to 2.66 Å and 4 Zn (2 at 2.62 and 2 at 2.63 Å) [anticuboctahedron]"}, "lowest_mixture_of_other_formulas": [{"formula": "Cu5Zn8", "space_group": "I-43m", "share_of_atoms": 0.684, "formation_energy_eV_per_atom": -0.126, "structure_is_from": "the Materials Project"}, {"formula": "Cu3Zn", "space_group": "Pm-3m", "share_of_atoms": 0.316, "formation_energy_eV_per_atom": -0.076, "structure_is_by_analogy": true}], "energy_above_that_mixture_meV_per_atom": 9}, "measured": ["Measured on CuZn (Pm-3m): band gap 0 eV (metallic, no gap).", "Measured on CuZn (zhanghengite, Pm-3m): density 8.32 g/cm³ (calculated from X-ray cell).", "Measured on CuZn (Pm-3m): formation enthalpy -23.9 kJ/mol.", "Measured on CuZn (Pm-3m): formation enthalpy -24.1 kJ/mol (ordered).", "Measured on CuZn (Pm-3m): formation enthalpy -0.124 eV/atom.", "Measured on ZnCu (Pm-3m): volume 12.77 Å³/atom (diffraction)."], "notes_on_the_results": {"notes": ["Another structure of this formula, a measured one (COD 9008814) in space group Pm-3m, lies 7 meV per atom below the crystal. That structure has a formation energy of −0.108 eV per atom and 12.4 Å³ per atom, and is listed with 2 atoms in its primitive cell. On its own mesh of k-points, that structure's gap is zero in r²SCAN.", "No lower state came from starting with parallel spins."]}, "run_times": {"relaxation_and_ground_state": ["The learned potential PET-MAD, first guess at the structure, which DFT may not use (8 atoms): 12 s on 4 vCPUs (Intel Xeon).", "r²SCAN single point, 5 runs (8 atoms): from 12 s (300 k-points, light settings) to 23 s (864 k-points) on 4 vCPUs (Intel Xeon), summing to 81 s.", "r²SCAN relaxation, 2 runs (8 atoms, 5 steps): 8 s (360 k-points) and 11 s (864 k-points) on 16 vCPUs (Intel Xeon).", "r²SCAN single point with band energies (8 atoms, 448 k-points, bands at 360 k-points): 11 s on 16 vCPUs (Intel Xeon).", "Together these used 14 vCPU-minutes."]}}